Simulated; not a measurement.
{"formula": "Ga2Sn2S5", "space_group": "Pna2_1", "property": "relaxed structure and ground state", "method": {"name": "optB88-vdW", "program": "VASP 6.6.1", "in_general": "The crystal is relaxed with density functional theory in VASP, a plane-wave PAW code, using optB88-vdW, a nonlocal van der Waals functional, with spin. DFT starts from a learned potential's guess (PET-MAD or PET-OMat) where that lies near the starting structure, and from the starting structure too where the guess goes far. A few collinear magnetic orders are tried wherever a moment survives, and the relaxation keeps the starting symmetry unless such an order lowers it. All this is at 0 K, for perfectly ordered crystals, without zero-point energy, spin–orbit coupling or a Hubbard U. VASP gives the energies, forces and stresses, and our own optimiser moves the atoms and the cell, with the stress corrected for the finite cutoff."}, "structure": {"cell": {"a": 12.556, "b": 6.295, "c": 10.988}, "sites": [["Ga", "4a", 0.1809, 0.1467, 0], ["Ga", "4a", 0.2321, 0.639, 0.169], ["Sn", "4a", 0.0212, 0.4464, 0.5261], ["Sn", "4a", 0.0436, 0.05, 0.3008], ["S", "4a", 0.0034, 0.1359, 0.0593], ["S", "4a", 0.0596, 0.6374, 0.2474], ["S", "4a", 0.1723, 0.9623, 0.8172], ["S", "4a", 0.2132, 0.4896, 0.6482], ["S", "4a", 0.2263, 0.4945, 0.9777]], "relaxed_in": "optB88-vdW", "starting_structure": "a measured one from the Crystallography Open Database", "before_relaxation": {"space_group": "Pna2_1", "cell": {"a": 12.41, "b": 6.22, "c": 10.88}, "sites": [["Ga", "4a", 0.1804, 0.145, 0], ["Ga", "4a", 0.2321, 0.6374, 0.1695], ["Sn", "4a", 0.0212, 0.4455, 0.527], ["Sn", "4a", 0.0452, 0.0508, 0.3004], ["S", "4a", 0.0031, 0.138, 0.0578], ["S", "4a", 0.0595, 0.6377, 0.246], ["S", "4a", 0.1711, 0.964, 0.8156], ["S", "4a", 0.2142, 0.4879, 0.6471], ["S", "4a", 0.2271, 0.4934, 0.9778]]}}, "values": {"volume_Å3_per_atom": 24.13, "density_g_per_cm3": 4.11, "formation_energy_eV_per_atom": -0.667, "band_gap_eV": 1.66, "least_direct_gap_eV": 1.72, "magnetic_order": "none"}, "measured": ["Measured at an unlisted temperature: a = 12.410 Å, b = 6.220 Å and c = 10.880 Å (Acta Crystallographica C 39, 814, 1983; COD 2020143). The relaxed volume is 3.4% larger. In the measured cell, the relaxed fractional coordinates put every atom within 0.03 Å of its measured place."], "notes_on_the_results": {"notes": ["Relaxed Ga₂Sn₂S₅: space group Pna2_1, 36 atoms in the primitive cell, 24.13 Å³ per atom, 4.11 g/cm³", "Neighbours: Ga1 and Ga2 have 4 S at 2.28 to 2.33 Å [GaS₄ tetrahedron, angles 101 to 118°]. Sn1 has 5 S (3 at 2.67 to 2.77 and 2 at 3.17 to 3.32 Å) [1 more S at 3.70 Å]. Sn2 has 4 S (3 at 2.67 to 2.75 and 1 at 3.13 Å) [SnS₄, all to one side, with angles of 75 to 156°; 2 more S at 3.50 Å]. S1 and S2 have 1 Ga at 2.32 to 2.33 Å and 3 Sn (2 at 2.67 to 2.75 and 1 at 3.13 to 3.32 Å). S3 and S4 have 2 Ga at 2.31 to 2.32 Å (108 to 110° apart) and 1 Sn at 2.72 to 2.77 Å. S5 has 2 Ga at 2.28 and 2.29 Å (107° apart) and 1 Sn at 3.17 Å. The shortest Sn–Sn distance is 3.53 Å, Ga–Sn 3.59 Å and Ga–Ga 3.67 Å.", "Formation energy: −0.667 eV per atom, from α-Ga (space group Cmce), grey Sn (space group Fd-3m) and orthorhombic S₈ (space group Fddd).", "Magnetism: no moments survive from a start with parallel spins.", "Band gap (optB88-vdW): 1.66 eV, indirect, from a point near k = (0, 0.23, 0) to a point near k = (0.5, 0.35, 0.03). At their nearest, the two edges' k-points lie 0.27 Å⁻¹ apart. The least direct gap is 1.72 eV, at a point near k = (0, 0.3, 0). Here k is in the reciprocal axes of the conventional cell."]}, "run_times": {"this_calculation": ["The learned potential PET-MAD, first guess at the structure, which DFT may not use (36 atoms): 17 s on 4 vCPUs (AMD EPYC).", "VASP, optB88-vdW single point, 2 runs (36 atoms): 4.5 min (8 k-points, spin-polarised, light settings) and 7.0 min (24 k-points) on 32 vCPUs (Intel Xeon).", "The learned potential PET-OMat, finite-difference Hessian to precondition DFT's relaxation (36 atoms): 23 s on 4 vCPUs (AMD EPYC).", "VASP, optB88-vdW relaxation (36 atoms, 8 k-points, 4 steps): 13 min on 32 vCPUs (AMD EPYC).", "VASP, optB88-vdW single point with band energies (36 atoms, 12 k-points, bands at 98 k-points): 35 min on 32 vCPUs (Intel Xeon).", "Together these used 32 vCPU-hours."]}}